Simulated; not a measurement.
{"formula": "MnSnF4", "space_group": "P-1", "property": "orbital make-up of the electronic states", "method": {"name": "r²SCAN+U (U = 1.7 eV on Mn), with Löwdin's projections of the states", "program": "our DFT code", "known_error": "In our tests on eleven compounds of Cr to Ni, VASP's U, which acts on other orbitals than our DFT code's, gave the d states 1 to 9 points more of the valence edge, in one made the lowest empty state another band's, and moved the d states' centre up by up to 0.4 eV and the anion's p down by up to 0.6 in the five where those were compared, while another choice of orbitals often changes a share by 10 to 60% of itself."}, "notes": ["Our DFT code projects the states on free atoms' orbitals, made orthogonal by Löwdin's method, and our own script averages over energy, so counts and shares are approximate.", "A shell's centre is the mean energy of the middle 80% of its filled states, over all its element's atoms, and its marks are the means around their 10% and 90% points. Its count includes its share of the bonds, so a formally empty shell has one too.", "What a shell has below the lowest energy that is counted, as in the 2s bands of N, O and F, is left out, so its count can be short.", "Energies are from the valence-band top, and states are counted down to −12 eV, or −17 for Sn 5s. A shell may have gaps between its marks, so its centre is a mean and needn't be a level. Weight in a distant band can pull a mark far out, and the centre too.", "The U lowers the filled states of the shell that it acts on and raises the empty ones, so these figures depend on its size.", "The shares of the highest filled and the lowest empty state are means over any states that are degenerate with them. Those within 0.3 eV can differ, since a flatter band nearby can outweigh that state.", "The rest of the states lies in shells that aren't named, such as most elements' outer s, or in no orbital, as between the atoms. Most metals' empty p shells aren't projected on, so their neighbours' counts and shares take in part of that weight.", "These states are calculated without spin–orbit coupling, which would split Sn 5p.", "The remaining notes are on the crystal's structure and ground state.", "In our tests on five chlorides and bromides, the gap in r²SCAN with a U was up to 1.5 eV too narrow. We have tested no fluoride, whose gap may be several eV too narrow.", "r²SCAN+U can choose the wrong magnetic order, or give one to a crystal that really has none."], "values": {"filled_shells": {"Mn 3d": {"electrons_per_atom": 5.1, "centre_eV": -1.77, "lower_mark_eV": -5.1, "upper_mark_eV": -0.2}, "Sn 5s": {"electrons_per_atom": 1.8, "centre_eV": -3.76, "lower_mark_eV": -7.7, "upper_mark_eV": -0.7}, "Sn 5p": {"electrons_per_atom": 0.8, "centre_eV": -4.2, "lower_mark_eV": -6.1, "upper_mark_eV": -0.9}, "F 2p": {"electrons_per_atom": 5.7, "centre_eV": -4.49, "lower_mark_eV": -6.1, "upper_mark_eV": -2.8}}, "shares_within_0.3_eV_of_the_valence_band_top_percent": {"Mn 3d": 64, "F 2p": 28, "Sn 5s": 4, "Sn 5p": 1, "the rest": 2}, "shares_within_0.3_eV_of_the_conduction_band_bottom_percent": {"Sn 5p": 66, "F 2p": 5, "Mn 3d": 1, "the rest": 27}, "shares_of_the_highest_filled_state_percent": {"Mn 3d": 59, "F 2p": 31, "Sn 5s": 7, "Sn 5p": 2, "the rest": 2}, "shares_of_the_lowest_empty_state_percent": {"Sn 5p": 66, "F 2p": 4, "Mn 3d": 1, "the rest": 30}}, "structure": {"cell": {"a": 5.192, "b": 5.552, "c": 6.847, "alpha": 71.22, "beta": 70.49, "gamma": 89.35}, "sites": [["Mn", "1a", 0, 0, 0], ["Mn", "1e", 0.5, 0.5, 0], ["Sn", "2i", 0.2253, 0.7336, 0.5615], ["F", "2i", 0.0246, 0.9883, 0.3095], ["F", "2i", 0.173, 0.4597, 0.3108], ["F", "2i", 0.2303, 0.3664, 0.8691], ["F", "2i", 0.3569, 0.8411, 0.8656]], "relaxed_in": "r²SCAN+U (U = 1.7 eV on Mn)", "starting_structure": "a calculated one from the Alexandria database"}, "ground_state": {"method": "r²SCAN+U", "program": "our DFT code", "energy_above_hull_meV_per_atom": 16, "magnetic_order": "antiferromagnetic"}, "run_times": {"this_property": ["Our DFT code, r²SCAN+U single point with density of states (24 atoms, 75 k-points, 550-point k-mesh for the density of states, spin-polarised): 12 min on 16 vCPUs (AMD EPYC)."]}}